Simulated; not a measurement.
{"formula": "ZrNb3B4", "space_group": "Pmm2", "property": "relaxed structure and formation energy", "method": {"name": "r²SCAN", "program": "dft", "known_error": "On alloys and other crystals with few anions or none in our tests, it missed measured formation enthalpies by 0.05 eV per atom and volumes by 1.5% on average. Its competing phases and elements may have used any of our builds. Put on one zero, their energies agreed within 0.13 meV per atom in nine of ten, but about one magnetic run in fifty ended in another state."}, "notes": ["A learned potential took the relaxation's first steps, and DFT finished it. No distortion of lower symmetry was looked for, except any that an order of spins or orbitals brings, so the crystal may be unstable against one.", "The hull is built from a list of measured and predicted phases of these elements, in the same method. Most of those were relaxed by a learned potential and then loosely by DFT, which in a few left the potential's cell as it was.", "In our tests the cohesive energies of 22 transition metals missed by 0.4 eV per atom on average, and a compound carries its elements' errors in proportion.", "The states at the Fermi level are averaged over about 0.1 eV.", "A label such as Nb1 counts that element's sites, in the structure's order.", "The formation energy is relative to ω-Zr (lower in r²SCAN than its usual form), bcc Nb and α-rhombohedral B.", "Our list of phases has no other structure of this formula, so none was compared."], "values": {"formation_energy_eV_per_atom": -0.817, "energy_above_hull_meV_per_atom": 27, "cohesive_energy_eV_per_atom": 7.04, "band_gap_eV": 0.0, "states_at_fermi_level_per_eV_per_atom": 0.24, "unenhanced_sommerfeld_coefficient_mJ_per_K2_per_mol_of_atoms": 0.57, "density_g_per_cm3": 7.2, "volume_Å3_per_atom": 11.92, "magnetic_order": "none", "dimensions_of_bonding": 3, "is_polar": true, "nearest_neighbours_Å": {"B–B": 1.86, "Nb–B": 2.4, "Zr–B": 2.49}, "neighbours": {"Zr": "7 B (4 at 2.49, 2 at 2.53 and 1 at 2.69 Å), 6 Nb (4 at 3.02 and 2 at 3.10 Å) and 4 Zr (2 at 3.18 and 2 at 3.34 Å)", "Nb1": "7 B (4 at 2.43, 2 at 2.44 and 1 at 2.60 Å) and 10 Nb at 2.95 to 3.34 Å", "Nb2": "7 B (2 at 2.40, 4 at 2.43 and 1 at 2.60 Å), 8 Nb (4 at 2.95, 2 at 3.18 and 2 at 3.34 Å) and 2 Zr at 3.10 Å", "Nb3": "7 B (4 at 2.42, 2 at 2.43 and 1 at 2.88 Å), 6 Nb (2 at 2.98, 2 at 3.18 and 2 at 3.34 Å) and 4 Zr at 3.02 Å", "B1": "2 B at 1.89 Å (115° apart), 6 Nb (4 at 2.42 and 2 at 2.44 Å) and 1 Zr at 2.69 Å", "B2": "2 B at 1.86 Å (118° apart), 5 Nb (4 at 2.43 and 1 at 2.60 Å) and 2 Zr at 2.53 Å", "B3": "2 B at 1.89 Å (115° apart) and 7 Nb (6 at 2.43 and 1 at 2.60 Å)", "B4": "2 B at 1.86 Å (118° apart), 3 Nb (2 at 2.40 and 1 at 2.88 Å) and 4 Zr at 2.49 Å"}, "lowest_mixture_of_other_formulas": [{"formula": "Nb3B2", "space_group": "P4/mbm", "share_of_atoms": 0.625, "formation_energy_eV_per_atom": -0.713, "structure_is_from": "the Materials Project"}, {"formula": "ZrB2", "space_group": "P6/mmm", "share_of_atoms": 0.375, "formation_energy_eV_per_atom": -1.063, "structure_is_from": "the Materials Project"}], "energy_above_that_mixture_meV_per_atom": 27}, "structure": {"cell": {"a": 3.183, "b": 3.341, "c": 8.965}, "sites": [["Zr", "1a", 0, 0, 0], ["Nb", "1b", 0, 0.5, 0.4984], ["Nb", "1c", 0.5, 0, 0.7034], ["Nb", "1d", 0.5, 0.5, 0.217], ["B", "1a", 0, 0, 0.3001], ["B", "1b", 0, 0.5, 0.7882], ["B", "1c", 0.5, 0, 0.4132], ["B", "1d", 0.5, 0.5, 0.8958]], "relaxed_in": "r²SCAN", "before_relaxation": {"source": "a guess, made by putting other elements into a structure that a learned potential had relaxed, and scaling its cell", "space_group": "Pmm2", "cell": {"a": 3.186, "b": 3.362, "c": 8.974}, "sites": [["Zr", "1a", 0, 0, 0], ["Nb", "1b", 0, 0.5, 0.499], ["Nb", "1c", 0.5, 0, 0.703], ["Nb", "1d", 0.5, 0.5, 0.2175], ["B", "1a", 0, 0, 0.299], ["B", "1b", 0, 0.5, 0.7878], ["B", "1c", 0.5, 0, 0.4159], ["B", "1d", 0.5, 0.5, 0.897]]}}, "notes_on_the_results": {"notes": ["No lower state came from starting with parallel spins."]}, "run_times": {"relaxation_and_ground_state": ["The learned potential PET-MAD, first guess at the structure, which DFT may not use (8 atoms): 13 s on 4 vCPUs (AMD EPYC).", "r²SCAN single point, 5 runs (8 atoms): from 9 s (100 k-points, spin-polarised) to 15 s (880 k-points) on 4 vCPUs (AMD EPYC), summing to 62 s.", "r²SCAN relaxation, 2 runs (8 atoms): 9 s (384 k-points, 6 steps) and 11 s (880 k-points, 4 steps) on 16 vCPUs (AMD EPYC).", "r²SCAN single point with band energies (8 atoms, 432 k-points, bands at 390 k-points): 11 s on 16 vCPUs (AMD EPYC).", "Together these used 13 vCPU-minutes."]}}